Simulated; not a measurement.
{"material": "amorphous La₀.₉Hf₀.₁O₁.₁₃N₀.₂₈ on 4H-SiC", "family": "amorphous insulators on GaN and silicon carbide", "design": {"channel": "4H-SiC", "host": "La", "guest": "Hf", "share": 0.1, "nitrogen": 0.2}, "what": "one cell of amorphous La₀.₉Hf₀.₁O₁.₁₃N₀.₂₈", "formula": "Hf4La35N11O44", "method": "Quenched from the melt with the learned potential PET-MAD, which also gave the vibrations, and relaxed with its cell in r²SCAN (our DFT code). The gap with vibrations is from one snapshot, so its difference from the gap at rest is noisy. A gap is at Γ. It passes over one filled level for every 20 anions, and up to as many empty ones that are spread over fewer than ten atoms. The optical permittivity is from r²SCAN in VASP.", "check_against_measurements": {"summary": "Barriers for holes were compared with 18 photoemission values from three groups, mostly of simple oxides on GaN. A change of insulator within one group's values was 0.63 eV off, against 1.03 eV for predicting no change, but among the metal oxides alone it was hardly better than predicting no change. Barriers for electrons failed the same check (1.6 eV off, no better than no change), and oxynitrides, the interface's own dipole and the other properties are unchecked.", "properties": {"barrier for holes": {"bar": "missed, with an error in a change of 0.63 eV, where 0.5 was allowed and predicting no change gives 1.03", "least_change_taken_as_resolved": "0.65 eV"}}, "failed": {"barrier for electrons": "an error in a change of 1.63 eV, against a bar of 0.50 and 1.60 for predicting no change"}}, "known_limit": "Against 12 measured cases on GaN and SiC, ten of this method's conduction edges were within about 0.8 eV, as often high as low. MgO's was about 3 eV too low, and that of an oxide of Al and Ti 1.5 eV too high. So a change in the barrier for electrons between insulators was no better than predicting none.", "caveats": ["By our own rule, a cell is partly crystallised if its cations' strongest Bragg peak is over half a perfect crystal's. Glassy ones have 0.15 to 0.4 of it, and some lie between.", "The hybrid's gaps of these glasses can miss those of real films by about 2 eV either way. Silica's is 9.9 eV against a measured 8.9 (Afanas'ev and Stesmans, 2000), and MgO's barriers on GaN are 2.3 eV for holes and 0.1 for electrons, against a measured 1.2 and 2.8 (Supardan and colleagues, 2019)."], "quench_ps": 13.8, "partly_crystallised": false, "density_g_cm3": 5.937, "optical_permittivity_zz": 4.438, "gap_ev": {"r2scan": 2.501, "hse06": 3.277, "dielectric_dependent_pbe0": 3.827, "dielectric_dependent_pbe0_with_vibrations": 3.58}, "cations": {"Hf": {"anions_around": 5.25, "median_bond_angstrom": 2.079}, "La": {"anions_around": 5.629, "median_bond_angstrom": 2.447}}, "largest_force_left_ev_angstrom": 0.047, "structure_from_learned_potential": {"lattice_angstrom": [[12.169, 0.0, 0.0], [0.0, 12.169, 0.0], [0.0, 0.0, 12.169]], "sites_fractional": [["La", 0.6217, 0.616, 0.5937], ["La", 0.8328, 0.793, 0.7737], ["O", 0.6177, 0.1765, 0.6126], ["Hf", 0.7347, 0.0064, 0.9127], ["O", 0.9019, 0.4619, 0.6526], ["N", 0.7208, 0.9234, 0.4576], ["N", 0.79, 0.1257, 0.0121], ["La", 0.1311, 0.7593, 0.6829], ["O", 0.4292, 0.2163, 0.4766], ["La", 0.6528, 0.9832, 0.6296], ["N", 0.8076, 0.995, 0.7638], ["O", 0.0033, 0.6554, 0.3814], ["La", 0.1561, 0.3021, 0.7015], ["La", 0.3656, 0.853, 0.5294], ["O", 0.4605, 0.9602, 0.6542], ["O", 0.9756, 0.0852, 0.5705], ["O", 0.8177, 0.5524, 0.1229], ["N", 0.0005, 0.2241, 0.7813], ["O", 0.1194, 0.4287, 0.2605], ["La", 0.9978, 0.0348, 0.7549], ["Hf", 0.2478, 0.3538, 0.1733], ["O", 0.8188, 0.2527, 0.4307], ["La", 0.6413, 0.9012, 0.2818], ["N", 0.34, 0.3569, 0.7354], ["La", 0.8823, 0.725, 0.0587], ["O", 0.513, 0.6, 0.759], ["La", 0.8606, 0.7658, 0.4566], ["O", 0.8136, 0.8798, 0.9754], ["O", 0.1213, 0.2886, 0.0795], ["La", 0.3478, 0.5439, 0.6708], ["Hf", 0.4875, 0.3625, 0.1759], ["La", 0.7305, 0.2256, 0.169], ["La", 0.1391, 0.0401, 0.4689], ["La", 0.9091, 0.9847, 0.1381], ["O", 0.2339, 0.154, 0.6014], ["O", 0.485, 0.7589, 0.2554], ["O", 0.3599, 0.3833, 0.3024], ["La", 0.17, 0.7954, 0.9997], ["O", 0.5828, 0.3575, 0.0371], ["O", 0.7785, 0.7853, 0.2198], ["La", 0.7079, 0.5021, 0.9649], ["La", 0.6856, 0.6153, 0.2448], ["La", 0.4209, 0.1609, 0.6696], ["O", 0.2892, 0.9523, 0.0765], ["O", 0.7585, 0.05, 0.245], ["N", 0.0645, 0.3361, 0.5167], ["La", 0.2675, 0.3265, 0.4614], ["O", 0.6098, 0.6295, 0.0452], ["O", 0.489, 0.9895, 0.1905], ["O", 0.5761, 0.961, 0.9], ["O", 0.4643, 0.6886, 0.5174], ["O", 0.4069, 0.1612, 0.8647], ["La", 0.3976, 0.339, 0.9206], ["La", 0.443, 0.0523, 0.0072], ["La", 0.4796, 0.7871, 0.8048], ["N", 0.2927, 0.9493, 0.337], ["O", 0.5254, 0.5144, 0.2331], ["O", 0.0345, 0.8306, 0.1355], ["O", 0.9038, 0.4221, 0.9456], ["O", 0.7211, 0.6363, 0.4296], ["La", 0.891, 0.2796, 0.6136], ["La", 0.6059, 0.2981, 0.4646], ["La", 0.0502, 0.5285, 0.5221], ["La", 0.0064, 0.2809, 0.3268], ["La", 0.4102, 0.5696, 0.3801], ["O", 0.3237, 0.7486, 0.6967], ["N", 0.1717, 0.8631, 0.5306], ["O", 0.8223, 0.6378, 0.8828], ["O", 0.2091, 0.2094, 0.3155], ["N", 0.3393, 0.4536, 0.0754], ["O", 0.9391, 0.7133, 0.635], ["O", 0.517, 0.4686, 0.5094], ["O", 0.8959, 0.3202, 0.1719], ["La", 0.4213, 0.633, 0.0849], ["La", 0.9543, 0.2339, 0.9702], ["Hf", 0.3627, 0.8721, 0.2126], ["La", 0.4079, 0.1379, 0.3015], ["N", 0.3647, 0.2231, 0.1229], ["O", 0.0117, 0.0976, 0.2657], ["O", 0.0543, 0.8507, 0.8297], ["O", 0.1392, 0.5474, 0.7017], ["N", 0.5696, 0.2572, 0.2757], ["O", 0.258, 0.521, 0.4915], ["La", 0.1129, 0.7914, 0.318], ["La", 0.9747, 0.5354, 0.8139], ["O", 0.9718, 0.9038, 0.3751], ["La", 0.8541, 0.0557, 0.4167], ["O", 0.359, 0.7502, 0.9504], ["La", 0.1709, 0.1003, 0.1415], ["La", 0.0001, 0.4751, 0.1144], ["O", 0.0456, 0.6278, 0.9953], ["O", 0.0388, 0.0605, 0.0156], ["O", 0.2608, 0.7413, 0.1787], ["O", 0.6613, 0.7857, 0.6925]]}, "structure_after_r2scan": {"lattice_angstrom": [[12.075, 0.418, -0.135], [0.418, 12.99, -0.147], [-0.135, -0.147, 11.488]], "sites_fractional": [["La", 0.6763, 0.5866, 0.6198], ["La", 0.8506, 0.7933, 0.7635], ["O", 0.6151, 0.129, 0.6009], ["Hf", 0.7326, 0.0124, 0.9077], ["O", 0.885, 0.5117, 0.6614], ["N", 0.7407, 0.9216, 0.4628], ["N", 0.8014, 0.1268, 0.9985], ["La", 0.1277, 0.802, 0.6396], ["O", 0.4409, 0.2717, 0.504], ["La", 0.6376, 0.9503, 0.6301], ["N", 0.8098, 0.9786, 0.7582], ["O", 0.9917, 0.6349, 0.3352], ["La", 0.1722, 0.256, 0.7302], ["La", 0.4037, 0.7956, 0.5099], ["O", 0.4448, 0.9682, 0.5636], ["O", 0.0481, 0.9872, 0.5986], ["O", 0.7745, 0.5808, 0.1373], ["N", 0.9891, 0.2301, 0.7796], ["O", 0.11, 0.4142, 0.2763], ["La", 0.9894, 0.0372, 0.7885], ["Hf", 0.2341, 0.3477, 0.1698], ["O", 0.8528, 0.2198, 0.4697], ["La", 0.6492, 0.9393, 0.2805], ["N", 0.2782, 0.3969, 0.767], ["La", 0.8668, 0.7323, 0.0724], ["O", 0.5708, 0.5695, 0.8025], ["La", 0.8478, 0.7587, 0.4201], ["O", 0.7963, 0.8911, 0.993], ["O", 0.1206, 0.2778, 0.0658], ["La", 0.3043, 0.5689, 0.7074], ["Hf", 0.4813, 0.3733, 0.1763], ["La", 0.7271, 0.2267, 0.1606], ["La", 0.1812, 0.016, 0.4466], ["La", 0.9248, 0.9901, 0.1407], ["O", 0.2437, 0.1598, 0.5615], ["O", 0.4928, 0.8129, 0.2909], ["O", 0.3539, 0.3723, 0.3038], ["La", 0.1768, 0.8201, 0.973], ["O", 0.5867, 0.3727, 0.0396], ["O", 0.7505, 0.7924, 0.2293], ["La", 0.6894, 0.5156, 0.9661], ["La", 0.6253, 0.6572, 0.2497], ["La", 0.4269, 0.1377, 0.6386], ["O", 0.3072, 0.9477, 0.0275], ["O", 0.7777, 0.0688, 0.2633], ["N", 0.0488, 0.3572, 0.5404], ["La", 0.2428, 0.3358, 0.4691], ["O", 0.5488, 0.66, 0.0346], ["O", 0.4951, 0.0054, 0.163], ["O", 0.5714, 0.0148, 0.8578], ["O", 0.4802, 0.6177, 0.5518], ["O", 0.3455, 0.1759, 0.8289], ["La", 0.3953, 0.3431, 0.9097], ["La", 0.4304, 0.0736, 0.9785], ["La", 0.5012, 0.7292, 0.8429], ["N", 0.2909, 0.0032, 0.2791], ["O", 0.5021, 0.5178, 0.2496], ["O", 0.034, 0.8299, 0.1056], ["O", 0.8719, 0.4269, 0.943], ["O", 0.7089, 0.6428, 0.4321], ["La", 0.8884, 0.329, 0.6368], ["La", 0.6479, 0.2535, 0.4768], ["La", 0.0413, 0.5443, 0.5337], ["La", 0.0031, 0.2639, 0.3419], ["La", 0.4642, 0.4718, 0.4483], ["O", 0.3298, 0.7619, 0.6916], ["N", 0.2164, 0.8284, 0.4594], ["O", 0.8302, 0.6539, 0.8883], ["O", 0.2115, 0.2229, 0.2977], ["N", 0.3303, 0.4404, 0.0741], ["O", 0.9466, 0.7396, 0.5963], ["O", 0.6381, 0.4215, 0.5446], ["O", 0.8835, 0.3226, 0.1944], ["La", 0.3708, 0.6153, 0.0939], ["La", 0.9445, 0.2565, 0.9755], ["Hf", 0.3754, 0.8977, 0.1915], ["La", 0.4119, 0.1625, 0.2974], ["N", 0.3731, 0.2273, 0.1104], ["O", 0.0353, 0.0893, 0.2816], ["O", 0.0439, 0.8532, 0.8209], ["O", 0.1165, 0.6129, 0.7082], ["N", 0.5731, 0.2698, 0.2787], ["O", 0.2585, 0.5098, 0.5181], ["La", 0.1152, 0.7695, 0.2915], ["La", 0.9854, 0.5394, 0.8524], ["O", 0.9697, 0.8893, 0.3417], ["La", 0.8857, 0.0282, 0.4548], ["O", 0.3206, 0.6832, 0.9201], ["La", 0.1797, 0.1039, 0.1315], ["La", 0.9562, 0.4985, 0.1831], ["O", 0.0196, 0.5992, 0.0419], ["O", 0.0464, 0.0533, 0.0001], ["O", 0.2731, 0.7724, 0.162], ["O", 0.6527, 0.772, 0.7095]]}, "run_times": ["r²SCAN and HSE06 on the channel's crystal in our DFT code (8 atoms): 8 s on 16 vCPUs (Intel Xeon).", "melt, quench and vibrations of the glass with PET-MAD, 6 runs (94 atoms): 772 to 1,903 s each on 4 vCPUs (AMD EPYC, Intel Xeon).", "r²SCAN relaxation of the glass in our DFT code, 6 runs (94 atoms): 177 to 720 s each on 16 vCPUs (AMD EPYC, Intel Xeon).", "levels of the glass in our DFT code, once with HSE06 and twice with dielectric-dependent PBE0, 6 runs (94 atoms): 353 to 561 s each on 16 vCPUs (AMD EPYC, Intel Xeon).", "melt and quench of the insulator on the channel with PET-MAD, 10 runs (268 atoms): 958 to 1,598 s each on 16 vCPUs (AMD EPYC, Intel Xeon).", "r²SCAN relaxation of the stack in our DFT code, 10 runs (364 atoms): 292 to 1,184 s each on 16 vCPUs (AMD EPYC, Intel Xeon)."]}